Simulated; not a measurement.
{"formula": "Rb3Mg2H7", "space_group": "I4/mmm", "property": "Bader charges", "method": {"name": "r²SCAN, with Bader's analysis of the density", "program": "our DFT code", "known_error": "In our tests on over 100 crystals, our DFT code's and VASP's mean charges of an element differed by 0.01 e in the median, and by about 0.3 e at most, in perchlorates, where our DFT code's match a calculation with all the electrons."}, "notes": ["A Bader charge is not an oxidation state: in a salt it's usually smaller, and in an alloy it also counts how the atoms share the space.", "Our own script averages the atoms' charges, and gives any maximum of the density on a bond between two like atoms of a non-metal or metalloid to those atoms.", "The remaining notes are on the crystal's structure and ground state.", "The gap in r²SCAN is typically 20 to 30% too narrow, by our tests."], "values": {"mean_charges_e": {"Rb": 0.77, "Mg": 1.65, "H": -0.8}, "mean_basin_volumes_Å3": {"Rb": 26.6, "Mg": 6.3, "H": 13.9}}, "structure": {"cell": {"a": 4.126, "c": 22.327}, "sites": [["Rb", "2a", 0, 0, 0], ["Rb", "4e", 0, 0, 0.183], ["Mg", "4e", 0, 0, 0.4082], ["H", "2b", 0, 0, 0.5], ["H", "4e", 0, 0, 0.3195], ["H", "8g", 0, 0.5, 0.0917]], "relaxed_in": "r²SCAN", "starting_structure": "a calculated one, made by putting other elements into a structure from the Materials Project or the Crystallography Open Database and relaxing it with the learned potential PET-OMat"}, "ground_state": {"method": "r²SCAN", "program": "our DFT code", "energy_above_hull_meV_per_atom": 4, "magnetic_order": "none"}, "run_times": {"this_property": ["Our DFT code, r²SCAN single point with Bader charges (12 atoms, 243 k-points): 4 s on 4 vCPUs (AMD EPYC)."]}}